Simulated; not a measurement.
{"formula": "Li2PtGa", "space_group": "F-43m", "property": "Bader charges", "method": {"name": "r²SCAN, with Bader's analysis of the density", "program": "our DFT code", "known_error": "In our tests on over 100 crystals, our DFT code's and VASP's mean charges of an element differed by 0.01 e in the median, and by about 0.3 e at most, in perchlorates, where our DFT code's match a calculation with all the electrons."}, "notes": ["A Bader charge is not an oxidation state: in a salt it's usually smaller, and in an alloy it also counts how the atoms share the space.", "Our own script averages the atoms' charges, and gives any maximum of the density on a bond between two like atoms of a non-metal or metalloid to those atoms.", "Electrons between the atoms, as in an electride, count as an atom's unless the density has a maximum there.", "The values leave out spin–orbit coupling."], "structure": {"cell": {"a": 6.013}, "sites": [["Li", "4a", 0, 0, 0], ["Li", "4c", 0.25, 0.25, 0.25], ["Pt", "4b", 0.5, 0.5, 0.5], ["Ga", "4d", 0.75, 0.75, 0.75]], "relaxed_in": "r²SCAN", "starting_structure": "a measured one from the Crystallography Open Database"}, "values": {"mean_charges_e": {"Li": 0.85, "Pt": -1.8, "Ga": 0.11}, "mean_basin_volumes_Å3": {"Li": 3.3, "Pt": 30.4, "Ga": 17.4}}, "ground_state": {"method": "r²SCAN", "program": "our DFT code", "energy_above_hull_meV_per_atom": 0, "magnetic_order": "none"}, "run_times": {"this_property": ["Our DFT code, r²SCAN single point with Bader charges (4 atoms, 16×16×16 k-mesh): 8 s on 4 vCPUs (AMD EPYC)."]}}